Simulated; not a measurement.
{"formula": "Au5In2Ge2", "space_group": "C2/m", "property": "electric field gradients and quadrupole couplings", "method": {"name": "r²SCAN", "program": "dft", "known_error": "These runs use's own PAW data, which differ from the ground state's."}, "notes": ["The gradients are for atoms at rest. Vzz is the tensor's principal value of largest size. A coupling is the size of eQVzz/h, for the isotope's tabulated quadrupole moment Q (Stone, IAEA, INDC(NDS)-0833, 2021). A site's number counts its element's sites in the structure's order.", "Spin–orbit coupling is left out, which can move the gradients at and beside Au and In. In our tests it moved some heavy elements' by next to nothing, and Bi's in Bi₂Se₃ by over half."], "caution": "Some of these results are doubtful; see the notes after them.", "structure": {"cell": {"a": 13.338, "b": 4.171, "c": 8.378, "beta": 124.82}, "sites": [["Au", "2a", 0, 0, 0], ["Au", "4i", 0.0852, 0, 0.7504], ["Au", "4i", 0.3953, 0, 0.6913], ["In", "4i", 0.3393, 0, 0.9767], ["Ge", "4i", 0.1575, 0, 0.5254]], "relaxed_in": "r²SCAN", "starting_structure": "a calculated one from the Alexandria database"}, "values": {"sites": {"Au1": {"Vzz_1e21_V_per_m2": 9.92, "asymmetry": 0.75, "Vzz_axis": "at 85° to its shortest bond (to Au)", "isotope": "197Au", "quadrupole_coupling_size_MHz": 131, "highest_NQR_line_MHz": 71.5}, "Au2": {"Vzz_1e21_V_per_m2": -14.0, "asymmetry": 0.34, "Vzz_axis": "at 17° to its shortest bond (to Ge)", "isotope": "197Au", "quadrupole_coupling_size_MHz": 185, "highest_NQR_line_MHz": 94.2}, "Au3": {"Vzz_1e21_V_per_m2": -4.72, "asymmetry": 0.81, "Vzz_axis": "along b", "isotope": "197Au", "quadrupole_coupling_size_MHz": 62.5, "highest_NQR_line_MHz": 34.5}, "In": {"Vzz_1e21_V_per_m2": -5.52, "asymmetry": 0.0, "isotope": "115In", "quadrupole_coupling_size_MHz": 103, "highest_NQR_line_MHz": 17.2}, "Ge": {"Vzz_1e21_V_per_m2": -1.73, "asymmetry": 0.85, "isotope": "73Ge", "quadrupole_coupling_size_MHz": 8.21, "highest_NQR_line_MHz": 1.28}}}, "ground_state": {"method": "r²SCAN", "program": "dft", "energy_above_hull_meV_per_atom": 80, "magnetic_order": "none"}, "notes_on_the_results": {"notes": ["By Löwdin's projections in the DFT code, Au1's d orbitals hold 9.70 electrons, and dxy + dx²−y² − (dxz + dyz)/2 − dz² is −0.03, with z along the axis of Vzz; Au2's d orbitals hold 9.63 electrons, and dxy + dx²−y² − (dxz + dyz)/2 − dz² is +0.04, with z along the axis of Vzz; Au3's d orbitals hold 9.60 electrons, and dxy + dx²−y² − (dxz + dyz)/2 − dz² is 0.00, with z along the axis of Vzz. These counts move charge from anions to cations, so they compare only between sites with like neighbours, and to about 0.03 electron. A positive imbalance makes Vzz more positive, but uneven p orbitals, which aren't counted, often outweigh it.", "The gradient at Au1, Au2 and Au3 is less sure than the known error says. Those of linear gold(I) were 11 to 38% too small, and those of square-planar gold(III) up to 1.9 mm/s off, most of all where the measured one is near zero.", "At In and Ge, a coarser mesh of k-points may change the gradient by up to a quarter, or by 0.04 × 10²¹ V/m² where it is small.", "Where the asymmetry is near 1, Vzz's sign and axis say little."]}, "run_times": {"this_property": ["r²SCAN single point with electric field gradients (9 atoms, 2,160 k-points): 1.9 min on 16 vCPUs (Intel Xeon).", "r²SCAN single point with electric field gradients on a coarser k-mesh as a check (9 atoms, 1,080 k-points): 93 s on 4 vCPUs (Intel Xeon).", "r²SCAN single point (9 atoms, 480 k-points): 18 s on 16 vCPUs (AMD EPYC).", "Together these used 41 vCPU-minutes."]}}